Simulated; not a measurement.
{"formula": "C12H10CuN2O8", "space_group": "P-1", "property": "effective masses", "method": {"name": "r²SCAN+rVV10 without spin–orbit coupling or phonons, as the bare bands' conductivity masses, averaged over each edge's carriers at 300 K", "program": "The DFT code and BoltzTraP2 26.3.1"}, "notes": ["A carrier's mass is the harmonic mean over directions.", "The distance to the next band is the least at one k-point, among the states within 0.1 eV of the edge.", "The moments are held in their order, which a real crystal may have lost at 300 K. Another order, even of nearly the same energy, can halve or double a heavy mass.", "Values are capped at 50 mₑ. A heavier mass is only rough, and the interpolation's noise can make it far too light.", "Coordinates of k are in the reciprocal axes of the conventional cell.", "The remaining notes are on the crystal's structure and ground state.", "r²SCAN binds monovalent Cu in oxides too weakly against divalent Cu and the metal, by about 0.1 eV for each Cu atom in our test against measurement. So it makes Cu₂O unstable against CuO and Cu, though the real one is stable.", "Without a U, the gap in r²SCAN+rVV10 of a compound with moments on an open d shell can be several times too narrow.", "r²SCAN+rVV10 can choose the wrong magnetic order, or give one to a crystal that really has none."], "caution": "Some of these results are doubtful; see the notes after them.", "structure": {"cell": {"a": 4.683, "b": 9.13, "c": 14.312, "alpha": 88.68, "beta": 82.49, "gamma": 75.4}, "sites": [["N", "2i", 0.1678, 0.1387, 0.3358], ["N", "2i", 0.3335, 0.6521, 0.779], ["H", "2i", 0.1009, 0.2678, 0.4084], ["H", "2i", 0.1148, 0.7981, 0.2688], ["H", "2i", 0.1972, 0.0581, 0.9617], ["H", "2i", 0.2761, 0.3324, 0.6809], ["H", "2i", 0.2972, 0.6593, 0.067], ["H", "2i", 0.3716, 0.1665, -0.0002], ["H", "2i", 0.3393, 0.5994, 0.4408], ["H", "2i", 0.4383, 0.1139, 0.5393], ["H", "2i", 0.4101, 0.3802, 0.011], ["H", "2i", 0.4704, 0.1705, 0.8486], ["Cu", "2i", 0.1205, 0.7613, 0.893], ["C", "2i", 0.0211, 0.4936, 0.8428], ["C", "2i", 0.071, 0.014, 0.3359], ["C", "2i", 0.1738, 0.9932, 0.5897], ["C", "2i", 0.1956, 0.8991, 0.2692], ["C", "2i", 0.2462, 0.525, 0.7671], ["C", "2i", 0.3415, 0.3988, 0.3667], ["C", "2i", 0.3565, 0.4321, 0.6885], ["C", "2i", 0.3848, 0.1632, 0.2714], ["C", "2i", 0.423, 0.9178, 0.2029], ["C", "2i", 0.435, 0.5303, 0.3784], ["C", "2i", 0.4669, 0.3052, 0.2846], ["C", "2i", 0.4755, 0.9489, 0.8005], ["O", "2i", 0.0743, 0.6209, 0.1606], ["O", "2i", 0.064, 0.407, 0.0902], ["O", "2i", 0.1435, 0.3648, 0.432], ["O", "2i", 0.2099, 0.1168, 0.0174], ["O", "2i", 0.2629, 0.1181, 0.5902], ["O", "2i", 0.2648, 0.9362, 0.8663], ["O", "2i", 0.2838, 0.8878, 0.5328], ["O", "2i", 0.4084, 0.6965, 0.0114]], "relaxed_in": "r²SCAN+rVV10", "starting_structure": "a measured one from the Crystallography Open Database"}, "values": {"electron_mass_mₑ": "over 50", "electron_masses_by_direction_mₑ": {"at 3° from [110]": "over 50", "at 24° from the normal to the bc plane": "over 50", "at 14° from c": "over 50"}, "electron_density_of_states_mass_mₑ": 22, "effective_density_of_conduction_states_at_300_K_per_cm3": 2.5e+21, "conduction_bottom_at": "zone-boundary point k = (0.5, 0, 0)", "distance_to_the_next_conduction_band_of_its_spin_eV": 0.59, "hole_mass_mₑ": 5.8, "hole_masses_by_direction_mₑ": {"at 4° from a": 2.2, "at 4° from the normal to the ac plane": 22, "at 2° from the normal to the ab plane": "over 50"}, "hole_density_of_states_mass_mₑ": 5.2, "effective_density_of_valence_states_at_300_K_per_cm3": 2.9e+20, "valence_top_at": "zone-boundary point k = (0.5, 0, 0.5)", "distance_to_the_next_valence_band_of_its_spin_eV": 0.03}, "ground_state": {"method": "r²SCAN+rVV10", "program": "dft", "energy_above_hull_meV_per_atom": 168, "magnetic_order": "antiferromagnetic"}, "notes_on_the_results": {"notes": ["The conduction band comes within 0.02 eV of its bottom at the zone-boundary point k = (0.5, 0, 0.5) too.", "Electrons, whose edge lies at the zone-boundary point k = (0.5, 0, 0): 130 mₑ at 3° from [110], 4600 at 24° from the normal to the bc plane and 13000 at 14° from c, with a harmonic mean of 380. Their band comes within 0.02 eV of that edge at the zone-boundary point k = (0.5, 0, 0.5), where the gap counts as direct. Their density-of-states mass, with all bands and valleys, is 21.6 mₑ. At the edge's own wavevector, the next band of its spin lies 0.59 eV higher. Among the states within 0.1 eV of the edge, that vertical distance is no smaller.", "Holes, whose edge lies at the zone-boundary point k = (0.5, 0, 0.5): 2.17 mₑ at 4° from a, 22.3 at 4° from the normal to the ac plane and 71 at 2° from the normal to the ab plane, with a harmonic mean of 5.78. Their density-of-states mass, with all bands and valleys, is 5.16 mₑ. At the edge's own wavevector, the next band of its spin lies 0.07 eV lower. Among the states within 0.1 eV of the edge, that vertical distance falls to about 0.03 eV.", "The gap of these bands, 1.71 eV, is well under HSE06's, 2.96, but HSE06 can overstate the gaps of such compounds, so either may be the nearer.", "The remaining notes are on the crystal's structure and ground state.", "Its volume ends 6% smaller than in the measured structure from which it began. The calculation leaves out thermal and zero-point expansion."], "on_the_method": {"known_error": "We have no test on magnets or on crystals of molecules or on bands as narrow as its electrons' and holes', whose masses depend strongly on the functional, and whose real carriers often hop as small polarons."}}, "run_times": {"this_property": ["r²SCAN+rVV10 single point with band energies, 4 runs (66 atoms, 80 k-points, spin-polarised): from 3.3 min (bands at 51 k-points) to 13 min (bands at 320 k-points) on 16 vCPUs (Intel Xeon), summing to 34 min.", "BoltzTraP2, band interpolation and Boltzmann transport (66 atoms, 8 bands, 164 irreducible k-points): 5 s on 4 vCPUs (AMD EPYC).", "Together these used 9.1 vCPU-hours."]}}